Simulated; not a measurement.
{"formula": "Rb2Hg2SnTe4", "space_group": "C2/m", "property": "point defect", "of": {"defect": "Nd on Hg's site"}, "method": {"name": "r²SCAN+rVV10 supercell at one k-point, searched from several starting structures in PBEsol, corrected for its size, and set against HSE06's band edges, with the 4f electrons of Nd held in the core, as many as Nd³⁺ has", "program": "VASP 6.6.1, with our DFT code for the band edges and the permittivity, and pydefect 0.10.1 for the correction", "known_error": "This sort of defect wasn't checked systematically, but donors' levels deeper than 0.1 eV were 0.4 eV from measured ones on average, and anion vacancies' 0.6 eV; any level at which the 4f shell of Nd gains or loses an electron is missing, and so is any charge that needs one; formation energies were 0.5 eV off for Schottky and Frenkel pairs, nearly all in halides, and a like calculation of neutral oxygen vacancies was 0.8 eV off."}, "notes": ["Charges from +1 to −1 were calculated, in a supercell of 54 atoms whose images lie 12.1 Å apart. There, at one mean-value k-point, away from Γ, VASP relaxed ten defect structures with PBEsol, and then, with r²SCAN+rVV10, the best at each charge that the defect held. A relaxation stops, often at its first step in the second functional, once it is predicted to gain under 4 meV more in the first or 8 meV in the second, and that gain is counted. One that runs out of steps may have up to 50 meV left. The size correction (after Kumagai and Oba) uses a static permittivity of 11 to 76 by axis.", "Only the nearest neighbours are listed, so longer bonds may be left out."], "caution": "The crystal's structure or ground state is in some doubt; see the notes after the results.", "values": {"host_band_gap_eV": 0.75, "stable_charges": [1, 0], "transition_levels": [{"charges": "+1/0", "above_valence_band_eV": 0.74, "below_conduction_band_eV": 0.0, "kind": "shallow donor"}], "formation_energy_with_fermi_level_at_valence_band_top_eV": {"+1": 0.36, "0": 1.11}, "formation_energy_with_fermi_level_in_mid_gap_eV": 0.74, "growth_for_these_energies": {"favours_the_defect": "most", "chemical_potentials_from_elements_at_0_K_eV": {"Nd": -3.93, "Hg": 0.0}, "in_equilibrium_with": ["the phases into which the crystal would decompose, in its place", "elemental Hg", "solid Rb₂HgSnTe₄ from the Materials Project", "solid SnTe from the Materials Project", "solid RbNdTe₂ from the Materials Project", "solid Rb₃SnTe₃ (structure by analogy)"]}}, "structure": {"cell": {"a": 17.044, "b": 4.646, "c": 8.559, "beta": 109.46}, "sites": [["Rb", "4i", 0.1297, 0, 0.5712], ["Hg", "4i", 0.334, 0, 0.0225], ["Sn", "2a", 0, 0, 0], ["Te", "4i", 0.2006, 0, 0.1894], ["Te", "4i", 0.4922, 0, 0.2533]], "relaxed_in": "r²SCAN+rVV10", "starting_structure": "a calculated one from the Alexandria database"}, "ground_state": {"method": "r²SCAN+rVV10", "program": "our DFT code", "energy_above_hull_meV_per_atom": 28, "magnetic_order": "none"}, "notes_on_the_results": {"notes": ["Aligned by the mean electrostatic potential, HSE06's valence-band top lies 0.16 eV below r²SCAN+rVV10's, and its conduction-band bottom 0.25 eV above r²SCAN+rVV10's, whose gap is 0.34 eV with the supercell's settings. These values leave out spin–orbit coupling, which hardly changes the ground state's gap. Unless it is said below, a deep level stays put while those edges move, so its depth changes by that edge's shift.", "The level (+1/0) is shallow: no deeper state of its electron was found by a search that began in PBEsol, and a hydrogen-like model with a calculated band mass of 0.34 free-electron masses binds it by under 0.01 eV.", "At a charge of +1, it has 5 Te at 2.93 to 3.43 Å and 2 Sn at 3.49 Å, where Hg had 4 Te at 2.76 to 3.06 Å, and lies 0.9 Å off the site.", "These energies put the crystal 28 meV per atom above its competing phases of other formulas, which is within the functional's error, so it is taken as level with them, which narrows the chemical potentials' range or fixes them.", "The 4f electrons of Nd are held in the core, so any band edge, level or trapping that they would bring is left out. At a charge of −1 the extra electrons spread widely from each of the search's usual starting structures that settled in PBEsol, whose conduction band lies too low. So four distorted starting structures were relaxed again at a k-point where that band lies 0.69 eV higher. The lowest structure that kept those electrons localised wasn't the best at that charge back at the usual k-point. A DX centre isn't ruled out.", "The remaining notes are on the crystal's structure and ground state.", "In r²SCAN+rVV10, a gap as narrow as this crystal's is often half the real one, or less."]}, "run_times": {"this_property": ["Our DFT code, r²SCAN single point, 2 runs (9 atoms): 14 s (36 k-points) and 34 s (135 k-points) on 4 vCPUs (Intel Xeon).", "Our DFT code, r²SCAN single point with band energies, 2 runs (9 atoms, 80 k-points): 13 s (bands at 63 k-points) and 17 s (bands at 142 k-points) on 16 vCPUs (Intel Xeon).", "Our DFT code, r²SCAN single point with band energies, 2 runs (9 atoms, 80 k-points): 36 s (bands at 4 k-points) and 46 s (bands at 30 k-points) on 4 vCPUs (Intel Xeon).", "Our DFT code, HSE06 single point with band energies (9 atoms, 72 k-points, bands at 7 k-points): 3.4 min on 32 vCPUs (Intel Xeon).", "Our DFT code, r²SCAN DFPT Γ-point phonons, permittivity and Born charges with their ground state (9 atoms, 80 k-points, 640-point k-mesh for the density and further k-points of its own for the field's response): 5.3 min on 16 vCPUs (Intel Xeon).", "Our DFT code, r²SCAN DFPT Γ-point phonons with their ground state (9 atoms, 288 k-points): 3.2 min on 16 vCPUs (Intel Xeon).", "pydefect, finite-size charge corrections, 10 runs: 2 to 3 s each on 4 vCPUs (AMD EPYC), summing to 23 s.", "Its runs, timed or not, include those on the perfect crystal, and any on an element, but not those behind its hull of competing phases."]}}